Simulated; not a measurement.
{"property": "core-level binding energies and their shifts (XPS)", "surface": "Ir(111), with a quarter layer of O in fcc hollows (2×2)", "species": "XeF2 (xenon difluoride), after a reaction on the surface. It is split into Xe (bonded to the surface's Ir) and 2 × F (bonded to the surface's Ir). Within the adsorbate 2 Xe–F bonds opened.", "structure_from": "r²SCAN+rVV10 in our DFT code relaxed it, after a search with a learned potential. That search was for the whole adsorbate and met this product on the way, so other products may lie lower, and the barrier to it wasn't calculated. In that functional it lies at -4.50 eV from the clean slab and the free adsorbate.", "series": ["Core levels of the products of the adsorption of fluorinating gases on Ir(111), with a quarter layer of O in fcc hollows (2×2), changing the gas", "Core levels of the products of the adsorption of XeF2 on metals with adsorbed O, changing the metal, with its usual cover of O"], "slab": "The slab was cut from the bulk crystal, with 4 atomic layers. The lowest 2 are held at the bulk's places. Here its cell has 64 Ir, 4 O, Xe and 2 F in all, on 1.02 nm², which makes 0.98 of the added species per nm².", "definition": "A binding energy is the energy that takes one electron out of that atom's core shell, with the other electrons relaxed and the nuclei held, as in the main line of an X-ray photoelectron spectrum (XPS). It counts from the Fermi level. For a shift from a gas, the clean face's work function is added. A shift is this line less the other, so that a positive one is a higher binding energy. Its initial-state part is the change in the depth of the shell's Kohn–Sham level without a hole, and its final-state part is the rest, which is negative where the hole is better screened. Satellites, multiplets and vibrations are left out.", "method": "Plane-wave PAW DFT in VASP 6.6.1, in r²SCAN, RPBE and PBEsol, all on that one structure, with a cutoff of 450 eV, real-space projectors, Gaussian smearing of 0.15 eV, a shifted 3×3 mesh, and the Coulomb kernel cut off across the vacuum. The PAW files are Ir, O, Xe_GW and F. Each energy is the difference of two self-consistent total energies, with and without the hole (ΔSCF). The hole is spherical and has no spin, and the rest of the core is frozen. The runs have no spin. The electron goes to the Fermi level. Our own classical correction, for a charge and its mirror image with the calculated dipole, takes out the repulsion of the hole's periodic images. Charges are Bader's, from critic2, and count the hole's own. They're only a rough guide to a shift, since a hole makes its atom's basin swell, and the border between two atoms of one element moves easily. So a species' gain of Bader electrons overstates what the hole draws from the slab, most of all where its atom is bonded to the surface. A bond here is a distance within about 0.4 Å of the sum of two covalent radii.", "scale": "The calculation gives only differences, so each functional is made to match one measured line of each element, which no shift depends on: Xe 3d5/2 at 676.7 eV in Xe gas (as given by Schippers et al., 2014); F 1s at 694.31 eV in HF gas (as given by Beach, 1985); Ir 4f7/2 at 60.8 eV from the Fermi level in iridium (as given by the X-Ray Data Booklet).", "known_errors": "Our lab check was on faces of metals, clean and with atoms or small molecules. r²SCAN missed 19 measured shifts of the substrate's own top atoms by 0.07 eV on average, or 20% of their mean size (RPBE by 0.06 eV and PBEsol by 0.06 eV), and by 0.1 at most, and had the right sign in 15 of the 15 of 0.2 eV or more. It missed 34 binding energies by 0.20 eV on average, or 0.05% (RPBE by 0.26 eV and PBEsol by 0.27 eV), and by 0.7 at most. In a change of those from one species or surface to another it missed by 0.29 eV, or 23% of the changes' mean size. That met our own marks. It had no case like this one, with such a species on this sort of substrate, so these values' errors may be larger. On the molecules by which we chose the PAW files, r²SCAN's shifts differed on average from those of all-electron PySCF, whose whole core relaxes, by 0.04 eV for Xe (1%; 2 molecules; 0.05 eV in the final-state part alone) and 0.03 eV for F (3%; 8 molecules; 0.01 eV in the final-state part alone). No all-electron calculation has tested the frozen core of Ir. In tests on Al, Cu or Ru, a line moved by 0.02 eV on average and 0.07 at most with the holes twice as far apart, at the same coverage (6 holes, in PBEsol); by 0.01 eV on average and 0.02 at most with a finer k-mesh (6 holes, in PBEsol); by 0.04 eV on average and 0.14 at most with a cutoff of 600 eV and exact projectors (6 holes, in r²SCAN). At the top of a tall species the holes' distance moved one by 0.11 eV. No thicker slab of a metal was tested. No shift of a surface species from a free molecule was checked against measurements, and such a one also has the error of the face's vacuum level. The lines are for this coverage, and include the field of the species in the other cells. In three PBEsol tests outside metals, a quarter of the coverage moved a line by 0.14 to 0.37 eV, or 14 to 27% of the species' change to the vacuum level. A line also depends on its structure: bonds 0.02 Å shorter moved one molecule's Hf 4f by 0.22 eV.", "substrate": {"about": "Its own lines are of a hole in a supercell of 64 atoms of the bulk crystal, at the slab's calculated lattice. The scales' crystals have lattices of their own, so even a pure metal's line can differ a little from the one that sets its scale.", "binding_energy_eV": {"Ir 4f7/2": {"r²SCAN": 60.81, "RPBE": 60.81, "PBEsol": 60.81}}, "clean_face's_work_function_eV": {"r²SCAN": 5.71, "RPBE": 5.47, "PBEsol": 5.73}, "work_function_with_the_species_in_r²SCAN_eV": 5.93}, "lines": [{"line": "Xe 3d5/2", "atom": "Xe1", "which_is": "Xe, bonded to Ir of the surface", "atoms_like_it_with_itself": 1, "bond_lengths_ang": {"surface Ir": [3.05]}, "height_over_the_clean_face's_outermost_heavy_atom_ang": 1.8, "binding_energy_eV": {"r²SCAN": 669.31, "RPBE": 669.42, "PBEsol": 669.29}, "shifts": [{"from": "free XeF2's Xe bonded to 2 F", "eV": {"r²SCAN": -4.6, "RPBE": -4.58, "PBEsol": -4.45}, "initial-state_part_in_r²SCAN_eV": -2.14, "final-state_part_in_r²SCAN_eV": -2.46}], "in_r²SCAN": {"bader_charge_without_and_with_the_hole_e": [0.12, 0.86], "species'_gain_of_bader_electrons_with_the_hole": 0.32, "correction_for_the_hole's_images_already_included_eV": -0.11}}, {"line": "F 1s", "atom": "F2", "which_is": "F, bonded to Ir of the surface", "atoms_like_it_with_itself": 2, "bond_lengths_ang": {"surface Ir": [1.94]}, "height_over_the_clean_face's_outermost_heavy_atom_ang": 0.7, "binding_energy_eV": {"r²SCAN": 681.8, "RPBE": 681.96, "PBEsol": 682.04}, "shifts": [{"from": "free XeF2's F bonded to Xe", "eV": {"r²SCAN": -3.83, "RPBE": -3.85, "PBEsol": -3.69}, "initial-state_part_in_r²SCAN_eV": -0.71, "final-state_part_in_r²SCAN_eV": -3.12}], "in_r²SCAN": {"bader_charge_without_and_with_the_hole_e": [-0.57, 0.01], "species'_gain_of_bader_electrons_with_the_hole": 0.45, "correction_for_the_hole's_images_already_included_eV": -0.01}}, {"line": "Ir 4f7/2", "atom": "Ir3", "which_is": "surface Ir bonded to 9 Ir, and to Xe of the species", "atoms_like_it_with_itself": 1, "bond_lengths_ang": {"Ir": "2.70 to 2.72", "species Xe": [3.05]}, "height_over_the_clean_face's_outermost_heavy_atom_ang": -1.2, "binding_energy_eV": {"r²SCAN": 60.2, "RPBE": 60.22, "PBEsol": 60.25}, "shifts": [{"from": "the substrate's own line", "eV": {"r²SCAN": -0.6, "RPBE": -0.59, "PBEsol": -0.56}, "initial-state_part_in_r²SCAN_eV": -0.6, "final-state_part_in_r²SCAN_eV": 0.0}], "in_r²SCAN": {"bader_charge_without_and_with_the_hole_e": [-0.02, -0.18], "correction_for_the_hole's_images_already_included_eV": 0.0}}, {"line": "Ir 4f7/2", "atom": "Ir4", "which_is": "surface Ir bonded to 9 Ir, and to F of the species", "atoms_like_it_with_itself": 2, "bond_lengths_ang": {"Ir": "2.69 to 2.73", "species F": [1.94]}, "height_over_the_clean_face's_outermost_heavy_atom_ang": -1.2, "binding_energy_eV": {"r²SCAN": 60.81, "RPBE": 60.83, "PBEsol": 60.84}, "shifts": [{"from": "the substrate's own line", "eV": {"r²SCAN": 0.01, "RPBE": 0.02, "PBEsol": 0.03}, "initial-state_part_in_r²SCAN_eV": -0.02, "final-state_part_in_r²SCAN_eV": 0.03}], "in_r²SCAN": {"bader_charge_without_and_with_the_hole_e": [0.32, 0.13], "correction_for_the_hole's_images_already_included_eV": 0.0}}], "agreement_of_the_functionals": {"shifts_whose_sign_they_agree_on": 3, "shifts_whose_sign_they_disagree_on": 0, "other_shifts_within_0.1_eV_of_zero_in_one_or_more": 1, "their_mean_span": "0.09 eV, or 4% of the shifts' mean size"}, "clean_face's_top_atoms'_binding_energies_in_r²SCAN_eV": ["Ir bonded to O and 9 Ir, 1.2 Å deep: 60.71", "Ir bonded to 9 Ir, 1.3 Å deep: 60.08", "Ir bonded to 12 Ir, 3.4 Å deep: 60.88"], "structure": {"about": "In Å, with z along the outward normal. The atoms with lines are numbered, and the rest of the species and the slab's nearest atoms follow.", "cell_ang": [[10.844, 0.0, 0.0], [-5.422, 9.391, 0.0], [0.0, 0.0, 20.0]], "atoms": ["Xe1 0.00 0.00 0.00", "F2 -2.72 -4.67 -1.10", "Ir3 0.00 0.01 -3.05", "Ir4 -2.71 -4.69 -3.04", "F 2.70 -4.67 -1.10", "Ir 2.71 -4.69 -3.04", "Ir -1.37 -3.91 -5.24", "Ir -2.72 -6.24 -5.24", "Ir -4.06 -3.91 -5.25", "Ir -1.43 -2.29 -3.03", "Ir 1.42 -2.29 -3.03", "Ir -1.30 2.38 -3.03", "Ir 1.28 2.38 -3.03", "Ir 0.00 -1.55 -5.27", "Ir -1.35 0.79 -5.27", "Ir 1.35 0.79 -5.26", "Ir -0.01 -4.78 -3.02", "Ir -2.72 -0.05 -3.02", "Ir 2.72 -0.05 -3.02", "Ir -5.43 -4.77 -3.03", "Ir -4.02 -2.28 -3.02", "Ir -1.30 -7.02 -3.02", "O -5.43 -3.13 -1.85", "O -0.01 -3.12 -1.86", "O -2.71 1.58 -1.82", "O -2.72 -7.81 -1.82", "Ir 4.00 -2.28 -3.02", "Ir 1.28 -7.01 -3.02"]}, "run_times": ["the ground state of a slab in VASP, in PBEsol and then RPBE and then r²SCAN (71 atoms): 2,993 s on 16 vCPUs (AMD EPYC).", "a core hole of a slab in VASP, in PBEsol and then RPBE and then r²SCAN, 4 runs (71 atoms): 1,425 to 2,613 s each on 16 vCPUs (AMD EPYC)."]}